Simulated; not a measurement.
{"formula": "SrCaCoO4", "space_group": "P-1", "property": "refractive index and optical absorption", "method": {"name": "r²SCAN+U by independent particles, moved to HSE06's gap, without excitons, local fields, phonons or spin–orbit coupling", "program": "dft", "known_error": "We have no test on magnets, and in our tests on 54 other crystals with direct gaps over 1.2 eV, it missed the refractive index measured below the gap by 3% on average."}, "notes": ["In a magnet one shift for all transitions is crude, and those within an ion's own shell, which colour many such crystals, are missing.", "The onsets share the error of HSE06's gap. In our tests on 44 magnetic insulators of 3d metals, HSE06 missed the measured gap, mostly an edge of absorption, by 0.7 eV on average, and was usually too wide.", "The remaining notes are on the crystal's structure and ground state.", "In our tests on oxides, the gap in r²SCAN with a U missed measured ones by 0.5 eV on average, and was about as often too wide as too narrow.", "r²SCAN+U can choose the wrong magnetic order, or give one to a crystal that really has none."], "structure": {"cell": {"a": 5.62, "b": 5.678, "c": 6.803, "alpha": 91, "beta": 108.06, "gamma": 93.58}, "sites": [["Sr", "2i", 0.2287, 0.24, 0.4358], ["Ca", "2i", 0.3047, 0.228, 0.9599], ["Co", "2i", 0.244, 0.7473, 0.1842], ["O", "2i", 0.0456, 0.7659, 0.3431], ["O", "2i", 0.0586, 0.7653, 0.9241], ["O", "2i", 0.4549, 0.5137, 0.2317], ["O", "2i", 0.4764, 0.9944, 0.241]], "relaxed_in": "r²SCAN+U (U = 2.3 eV on Co)", "starting_structure": "a calculated one from the Alexandria database"}, "values": {"refractive_index_at_long_wavelengths": 1.97, "electronic_permittivity": 3.88, "refractive_index_at_589_nm": 2.06, "refractive_index_at_589_nm_by_polarisation": {"at 13° from b": 1.99, "at 18° from c": 2.07, "at 35° from a": 2.12}, "birefringence_at_long_wavelengths": 0.111, "birefringence_at_589_nm": 0.131, "abbe_number": 12, "onset_of_direct_absorption_at_1_per_μm_eV": 3.2, "onset_above_band_gap_eV": 0.07, "onset_of_direct_absorption_at_10_per_μm_eV": 3.63, "direct_absorption_at_589_nm_per_μm": 0, "efficiency_of_an_ideal_solar_cell_0.5_μm_thick_by_direct_absorption_percent": 2.7}, "ground_state": {"method": "r²SCAN+U", "program": "dft", "energy_above_hull_meV_per_atom": 92, "magnetic_order": "antiferromagnetic"}, "notes_on_the_results": {"notes": ["Every transition is moved up by 1.33 eV, which makes the least direct gap 3.17 eV, as in HSE06. The band gap in HSE06 is 3.14 eV, and without phonons nothing is absorbed between the two.", "The transition across r²SCAN+U's least direct gap is forbidden or nearly so: its Kane energy 2|p|²/m is under 0.01 eV. No transition at that point up to 3.0 eV higher has a mean Kane energy of 1 eV.", "The polarisations' onsets lie close together: their spread, from where one reaches 1 per μm to where all do, is 0.08 eV.", "Up to 10 eV, the mean ε₂, smoothed, has peaks of 4.0 at 4.1 eV, 3.3 at 4.6 eV and 3.1 at 7.1 eV.", "Sunlight (AM1.5G) offers 1.2 mA/cm² above the band gap of 3.14 eV, of which a film 500 nm thick on a mirror, with no reflection at its front, absorbs 1.0. With only the radiative loss of a perfect absorber with that gap, a film's efficiency would be 2.7%.", "The remaining notes are on the crystal's structure and ground state.", "The crystal's relaxation began in space group P2_1/m with 14 atoms in the primitive cell, and didn't keep that symmetry."]}, "run_times": {"this_property": ["HSE06 single point with band energies (28 atoms, 18 k-points, bands at 11 k-points, spin-polarised): 2.0 min on 16 vCPUs (AMD EPYC).", "r²SCAN+U single point with independent-particle optics, 2 runs (28 atoms, 96 k-points, spin-polarised): 62 s (1 k-point for the optics, 101 empty bands) and 56 min (147 empty bands) on 16 vCPUs (AMD EPYC).", "Together these used 16 vCPU-hours."]}}